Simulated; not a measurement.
{"formula": "Ba3PtIn3", "space_group": "C2/m", "property": "electric field gradients and quadrupole couplings", "method": {"name": "r²SCAN", "program": "dft", "known_error": "These runs use's own PAW data, which differ from the ground state's."}, "notes": ["The gradients are for atoms at rest. Vzz is the tensor's principal value of largest size. A coupling is the size of eQVzz/h, for the isotope's tabulated quadrupole moment Q (Stone, IAEA, INDC(NDS)-0833, 2021). A site's number counts its element's sites in the structure's order.", "Spin–orbit coupling is left out, which can move the gradients at and beside Pt and In. In our tests it moved some heavy elements' by next to nothing, and Bi's in Bi₂Se₃ by over half.", "We haven't compared a gradient at Pt with measurement, so the known error doesn't cover it."], "values": {"sites": {"Ba1": {"Vzz_1e21_V_per_m2": 7.39, "asymmetry": 0.06, "isotope": "137Ba", "quadrupole_coupling_size_MHz": 42.1, "highest_NQR_line_MHz": 21.1}, "Ba2": {"Vzz_1e21_V_per_m2": 4.31, "asymmetry": 0.03, "isotope": "137Ba", "quadrupole_coupling_size_MHz": 24.6, "highest_NQR_line_MHz": 12.3}, "Ba3": {"Vzz_1e21_V_per_m2": -6.36, "asymmetry": 0.47, "isotope": "137Ba", "quadrupole_coupling_size_MHz": 36.3, "highest_NQR_line_MHz": 18.8}, "Pt": {"Vzz_1e21_V_per_m2": -22.1, "asymmetry": 0.25, "Vzz_axis": "towards a neighbouring In"}, "In1": {"Vzz_1e21_V_per_m2": 2.11, "asymmetry": 0.57, "isotope": "115In", "quadrupole_coupling_size_MHz": 39.4, "highest_NQR_line_MHz": 6.39}, "In2": {"Vzz_1e21_V_per_m2": 12.2, "asymmetry": 0.61, "isotope": "115In", "quadrupole_coupling_size_MHz": 229, "highest_NQR_line_MHz": 36.9}, "In3": {"Vzz_1e21_V_per_m2": 14.0, "asymmetry": 0.69, "isotope": "115In", "quadrupole_coupling_size_MHz": 262, "highest_NQR_line_MHz": 41.9}}}, "structure": {"cell": {"a": 13.313, "b": 4.418, "c": 17.483, "beta": 107.33}, "sites": [["Ba", "4i", 0.018, 0, 0.3934], ["Ba", "4i", 0.1169, 0, 0.9203], ["Ba", "4i", 0.2398, 0, 0.2451], ["Pt", "4i", 0.3006, 0, 0.6219], ["In", "4i", 0.3081, 0, 0.4594], ["In", "4i", 0.4005, 0, 0.9207], ["In", "4i", 0.4722, 0, 0.7637]], "relaxed_in": "r²SCAN", "starting_structure": "a calculated one from the Alexandria database"}, "ground_state": {"method": "r²SCAN", "program": "dft", "energy_above_hull_meV_per_atom": 56, "magnetic_order": "none"}, "notes_on_the_results": {"notes": ["By Löwdin's projections in the DFT code, Pt's d orbitals hold 9.12 electrons, and dxy + dx²−y² − (dxz + dyz)/2 − dz² is +0.06, with z along the axis of Vzz. These counts move charge from anions to cations, so they compare only between sites with like neighbours, and to about 0.03 electron. A positive imbalance makes Vzz more positive, but uneven p orbitals, which aren't counted, often outweigh it.", "The gradient at Pt is what is left of large parts that cancel.", "At Ba1, Ba2, Ba3, In1, In2 and In3, a coarser mesh of k-points may change the gradient by up to a quarter, or by 0.04 × 10²¹ V/m² where it is small."]}, "run_times": {"this_property": ["r²SCAN single point with electric field gradients (14 atoms, 441 k-points): 55 s on 16 vCPUs (Intel Xeon).", "r²SCAN single point with electric field gradients on a coarser k-mesh as a check (14 atoms, 216 k-points): 61 s on 4 vCPUs (Intel Xeon).", "r²SCAN single point (14 atoms, 216 k-points): 34 s on 16 vCPUs (AMD EPYC).", "Together these used 28 vCPU-minutes."]}}